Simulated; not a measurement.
{"formula": "Sr4CaAu2O8", "space_group": "I4/mmm", "property": "large polarons", "method": {"name": "r²SCAN, by Fröhlich's model and Feynman's solution of it, from the band masses, the Born charges and the vibrations at Γ", "program": "dft", "known_error": "In our tests on six simple semiconductors and halides, the electrons' coupling lay within 20% of the value that follows from measurements in five (listed by Devreese, arXiv:cond-mat/0004497) and was half of it in CuCl (whose measured phonon we took from memory), and holes, edges of d or f bands and compounds of Pb, Bi or Po weren't tested."}, "notes": ["Spin–orbit coupling is left out. Where an edge is made of the levels of Au, other than s levels, it can change that carrier's mass severalfold, and the other values change with the mass.", "Masses are in electron masses, at the polar phonons' energy from each band edge, and α is the Fröhlich coupling. The model leaves out short-range forces, which can trap a carrier whatever its α.", "Here k is in the reciprocal vectors of the cell that is given.", "The remaining notes are on the crystal's structure and ground state.", "In our tests on compounds of Rh, Ir, Pd, Pt or Au with oxygen or a halogen, the gap in r²SCAN was typically 30 to 50% narrower than HSE06's, which may itself be too wide."], "structure": {"cell": {"a": 8.222, "c": 6.491}, "sites": [["Sr", "8h", 0.2765, 0.2765, 0], ["Ca", "2a", 0, 0, 0], ["Au", "4d", 0, 0.5, 0.25], ["O", "16n", 0, 0.2533, 0.2351]], "relaxed_in": "r²SCAN", "starting_structure": "a calculated one, made by putting other elements into a structure from the Materials Project or the Crystallography Open Database and relaxing it with the learned potential PET-OMat"}, "values": {"electron_frohlich_coupling": 2.9, "electron_polaron_binding_meV": 121, "electron_polaron_mass_m_e": 1.3, "hole_frohlich_coupling": 4.46, "hole_polaron_binding_meV": 192, "hole_polaron_mass_m_e": 5.3, "mean_longitudinal_polar_phonon_meV": 40}, "ground_state": {"method": "r²SCAN", "program": "dft", "energy_above_hull_meV_per_atom": 42, "magnetic_order": "none"}, "notes_on_the_results": {"notes": ["ε∞ is 4.34 and ε₀ is 19.2, and 1/ε∞ − 1/ε₀, as a mean over directions, is 0.179. The longitudinal polar modes that screen most lie between 14 and 75 meV. One mean stands for them only roughly.", "Electrons, at the zone-boundary point k = (1, 0, 0): the conductivity mass is 0.60, and α uses ⟨√m⟩² = 0.70. Summed over the polar modes, α is 2.90, and with a mean phonon of 40 meV the length √(ħ/2mω) is 11.7 Å. The polaron is bound by 121 meV, and its mass is 1.3. With the band's anisotropy, the coupling is taken to add to the polaron's mass as α = 3.40 would in a round band. By direction and band, the masses run from about 0.43 to 2.8 or more, so one mass stands for them only roughly.", "Holes, at the zone-boundary point k = (1, 0, 0): the conductivity mass is 1.6, and α uses ⟨√m⟩² = 1.7. Summed over the polar modes, α is 4.46, and with a mean phonon of 40 meV the length √(ħ/2mω) is 7.5 Å. The polaron is bound by 192 meV, and its mass is 5.3."]}, "run_times": {"this_property": ["r²SCAN DFPT Γ-point phonons, permittivity and Born charges with their ground state (15 atoms, 96 k-points, further k-points of its own for the field's response): 2.2 min on 16 vCPUs (Intel Xeon).", "r²SCAN single point with band energies (15 atoms, 45 k-points, bands at 49 k-points): 27 s on 4 vCPUs (Intel Xeon).", "Together these used 38 vCPU-minutes."]}}